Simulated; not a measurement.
{"formula": "Sc12HfIn3", "space_group": "P4/mmm", "property": "plasma frequency and Fermi velocity", "method": {"name": "r²SCAN", "program": "The DFT code and BoltzTraP2 26.3.1", "known_error": "In our tests on 28 metals, its plasma frequencies missed the measured ones by 13% in the median and were mostly too high, most of all in the magnets Fe and FeSn, at 1.7 and 2.6 times the measured."}, "notes": ["BoltzTraP2 interpolated the bands from 363 irreducible k-points. The sums over the Fermi surface are at 300 K, without spin–orbit coupling. The plasma frequency is Drude's, unscreened. All electrons are taken to have one mean free path λ, which isn't calculated. Correlations that make electrons heavier are left out.", "These are the figures of the magnetic order that is given, and can change much with that order.", "The remaining notes are on the crystal's structure and ground state.", "r²SCAN can give a metal moments that are too large, or that the real one lacks, and can choose the wrong order."], "caution": "The crystal's structure or ground state is in some doubt; see the notes after the results.", "values": {"plasma_frequency_eV": 1.7, "rms_fermi_velocity_1e5_m_per_s": 1.96, "resistivity_times_mean_free_path_1e-16_ohm_m2": 36.2, "lowest_plasma_frequency_eV": 1.44, "highest_plasma_frequency_eV": 1.82, "resistivity_times_mean_free_path_along_best_axis_1e-16_ohm_m2": 31.0, "resistivity_times_mean_free_path_along_worst_axis_1e-16_ohm_m2": 54.4, "spin_polarisation_of_current_percent": 28}, "structure": {"cell": {"a": 4.538, "c": 18.189}, "sites": [["Sc", "1a", 0, 0, 0], ["Sc", "1b", 0, 0, 0.5], ["Sc", "2g", 0, 0, 0.2544], ["Sc", "4i", 0, 0.5, 0.1253], ["Sc", "4i", 0, 0.5, 0.3757], ["Hf", "1c", 0.5, 0.5, 0], ["In", "1d", 0.5, 0.5, 0.5], ["In", "2h", 0.5, 0.5, 0.2518]], "relaxed_in": "r²SCAN", "starting_structure": "a calculated one from the Alexandria database"}, "ground_state": {"method": "r²SCAN", "program": "dft", "energy_above_hull_meV_per_atom": 44, "magnetic_order": "ferromagnetic", "kind_of_order_is_decided_in_this_method": false}, "notes_on_the_results": {"notes": ["The plasma frequency is 1.82 eV in the ab plane and 1.44 along c, with a root mean square of 1.70.", "The resistivity times λ is 31.0 × 10⁻¹⁶ Ω m² in the ab plane and 54.4 along c, with a harmonic mean of 36.2.", "The mean plasma frequency is 1.36 eV for the majority spin and 1.02 eV for the minority spin, which add in squares. In these sums the two spins have 0.47 and 0.21 states per eV and atom, with root-mean-square velocities of 1.89 and 2.10 × 10⁵ m/s. With one relaxation time, the current's spin polarisation is 28%, in favour of the majority spin.", "The remaining notes are on the crystal's structure and ground state.", "The magnetic order is undecided, since the lowest states are too close to rank with confidence."]}, "run_times": {"this_property": ["r²SCAN single point with band energies, 7 runs (16 atoms, 576 k-points, spin-polarised): from 47 s (bands at 33 k-points) to 1.8 min (bands at 320 k-points) on 16 vCPUs (AMD EPYC), summing to 9.1 min.", "BoltzTraP2, band interpolation and Boltzmann transport, 4 runs (16 atoms): from 4 s (27 bands, 33 irreducible k-points) to 7 s (26 bands, 363 irreducible k-points) on 4 vCPUs (Intel Xeon), summing to 20 s.", "Together these used 2.4 vCPU-hours."]}}